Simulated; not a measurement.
{"formula": "Cs2AgP2O7", "space_group": "Cc", "property": "refractive index and optical absorption", "method": {"name": "r²SCAN by independent particles, moved to HSE06's gap, without excitons, local fields, phonons or spin–orbit coupling", "program": "dft", "known_error": "We have no test on magnets, and in our tests on 54 other crystals with direct gaps over 1.2 eV, it missed the refractive index measured below the gap by 3% on average."}, "notes": ["The onsets share the error of HSE06's gap. We have no test on such magnets, and in our tests on 44 magnetic insulators of 3d metals HSE06 missed the measured gap by 0.7 eV on average.", "The remaining notes are on the crystal's structure and ground state.", "r²SCAN can choose the wrong magnetic order, or give one to a crystal that really has none."], "caution": "Some of these results are doubtful; see the notes after them.", "structure": {"cell": {"a": 7.214, "b": 13.367, "c": 10.37, "beta": 109.05}, "sites": [["Cs", "4a", 0, 0.0401, 0], ["Cs", "4a", 0.1295, 0.2859, 0.6949], ["Ag", "4a", 0.0335, 0.3889, 0.1544], ["P", "4a", 0.2522, 0.208, 0.3788], ["P", "4a", 0.3897, 0.0014, 0.3518], ["O", "4a", 0.0632, 0.186, 0.4035], ["O", "4a", 0.0834, 0.4961, 0.3202], ["O", "4a", 0.2376, 0.0712, 0.7701], ["O", "4a", 0.2539, 0.2953, 0.2843], ["O", "4a", 0.3076, 0.113, 0.3], ["O", "4a", 0.4215, 0.005, 0.005], ["O", "4a", 0.4317, 0.2253, 0.5078]], "relaxed_in": "r²SCAN", "starting_structure": "a guess, made by putting other elements into another crystal's structure, and relaxing or resizing it with learned potentials"}, "values": {"refractive_index_at_long_wavelengths": 1.75, "electronic_permittivity": 3.07, "refractive_index_at_589_nm": 2.31, "refractive_index_at_589_nm_by_polarisation": {"at 19° from a": 1.66, "along b": 2.17, "at 38° from c": 2.91}, "birefringence_at_long_wavelengths": 0.297, "birefringence_at_589_nm": 1.254, "abbe_number": null, "onset_of_direct_absorption_at_1_per_μm_eV": 2.14, "onset_above_band_gap_eV": 0.0, "onset_of_direct_absorption_at_10_per_μm_eV": 2.23, "direct_absorption_at_589_nm_per_μm": 0, "efficiency_of_an_ideal_solar_cell_0.5_μm_thick_by_direct_absorption_percent": 14.6}, "ground_state": {"method": "r²SCAN", "program": "dft", "energy_above_hull_meV_per_atom": 0, "magnetic_order": "antiferromagnetic"}, "notes_on_the_results": {"notes": ["Every transition is moved up by 1.35 eV, which makes the least direct gap 2.14 eV, as in HSE06. That is also its band gap.", "The transition across r²SCAN's least direct gap is forbidden or nearly so: its Kane energy 2|p|²/m is under 0.01 eV. No transition at that point up to 3.0 eV higher has a mean Kane energy of 1 eV. But absorption is strong just above that gap, so the transition across the least direct gap doesn't describe the edge.", "Some polarisation reaches 1 per μm at 2.14 eV, but from 2.56 to 2.85 eV none does, and only at 2.96 eV do they all. The first polarisation lies at 39° from c and the last nearly perpendicular to the bc plane, 44° apart. In between, the strongest absorption falls back to 0.00 per μm, at 2.68 eV.", "Up to 9 eV, the mean ε₂, smoothed by 0.1 eV, has peaks of 3.9 at 2.3 eV, 1.7 at 3.1 eV, 0.74 at 3.9 eV and 0.40 at 5.8 eV.", "The mean index doesn't rise from 656 nm to 486, where it is 1.98 and 1.18, so it has no Abbe number.", "Sunlight (AM1.5G) offers 11.6 mA/cm² above the band gap of 2.14 eV, of which a film 500 nm thick on a mirror, with no reflection at its front, absorbs 8.6. With only the radiative loss of a perfect absorber with that gap, a film's efficiency would be 14.6%. That is as uncertain as the absorption near the edge.", "The shift exceeds the gap that it corrects, so the strength of the absorption near the edge is uncertain. Where that absorption is strong, the index is uncertain too, even at long wavelengths. In a magnet one shift for all transitions is crude, and those within an ion's own shell, which colour many such crystals, are missing. Local fields, which are strong in a molecule or a molecular ion, would lower the index most along its bonds, and can halve the birefringence.", "A weaker band lies below the main absorption, and the onset at 1 per μm may be either's.", "The remaining notes are on the crystal's structure and ground state.", "Without a U, the gap in r²SCAN of a compound with moments on an open d shell can be several times too narrow."]}, "run_times": {"this_property": ["HSE06 single point with band energies (48 atoms, 6 k-points, bands at 6 k-points, spin-polarised): 89 s on 32 vCPUs (AMD EPYC).", "r²SCAN single point with independent-particle optics (48 atoms, 40 k-points, 359 bands, k·p interpolation between the k-points, spin-polarised): 5.4 min on 16 vCPUs (Intel Xeon).", "r²SCAN single point with independent-particle optics (48 atoms, 40 k-points, 1 k-point for the optics, 66 empty bands, spin-polarised): 4.0 min on 16 vCPUs (AMD EPYC).", "Together these used 3.3 vCPU-hours."]}}